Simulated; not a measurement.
{"formula": "K2BiScTe4", "space_group": "P2/m", "property": "band gap", "method": {"name": "HSE06, without phonons or spin–orbit coupling, but for the values that name the coupling", "program": "dft", "known_error": "In our tests on 56 compounds of Tl, Pb or Bi, HSE06 without spin–orbit coupling missed the measured gap by 0.5 eV on average, and was usually too wide."}, "notes": ["The change that spin–orbit coupling makes to the gap is from HSE06 made self-consistent with it.", "In our tests on 16 gaps under 4 eV, HSE06 with the coupling was 0.2 eV narrower than measured on average, and it can be 1 eV narrower in an ionic crystal.", "Coordinates of k are in the reciprocal axes of the conventional cell."], "structure": {"cell": {"a": 7.704, "b": 4.4, "c": 8.467, "beta": 107.2}, "sites": [["K", "1a", 0, 0, 0], ["K", "1e", 0.5, 0.5, 0], ["Bi", "1f", 0, 0.5, 0.5], ["Sc", "1g", 0.5, 0, 0.5], ["Te", "2m", 0.252, 0, 0.7097], ["Te", "2n", 0.2792, 0.5, 0.2975]], "relaxed_in": "r²SCAN+rVV10", "starting_structure": "a calculated one from the Alexandria database"}, "values": {"band_gap_eV": 2.14, "gap_type": "indirect, but nearly direct", "valence_top_at": "zone-boundary point k = (0.5, 0, 0)", "conduction_bottom_at": "zone-boundary point k = (0, 0, 0.5)", "least_direct_gap_eV": 2.17, "least_direct_gap_at": "zone-boundary point k = (0.5, 0, 0)", "band_gap_with_spin_orbit_eV": 1.39, "gap_type_with_spin_orbit": "direct, or nearly so", "least_direct_gap_with_spin_orbit_eV": 1.39}, "ground_state": {"method": "r²SCAN+rVV10", "program": "dft", "energy_above_hull_meV_per_atom": 8, "band_gap_eV": 1.75, "band_gap_with_spin_orbit_eV": 1.17, "magnetic_order": "none"}, "run_times": {"this_property": ["HSE06 single point with band energies, 2 runs (8 atoms): 9 s (18 k-points, bands at 2 k-points) and 14 s (48 k-points, bands at 6 k-points) on 16 vCPUs (AMD EPYC).", "HSE06+SOC single point with band energies (8 atoms, 18 k-points, bands at 2 k-points): 53 s on 16 vCPUs (AMD EPYC).", "Together these used 20 vCPU-minutes."]}}